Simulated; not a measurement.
{"formula": "Cu6ZrWS8", "space_group": "F-43m", "property": "effective masses", "method": {"name": "r²SCAN without spin–orbit coupling or phonons, as the bare bands' conductivity masses, averaged over each edge's carriers at 300 K", "program": "The DFT code and BoltzTraP2 26.3.1", "known_error": "In our tests against HSE06 with spin–orbit coupling, r²SCAN's mean masses were 8% off for the electrons of 12 semiconductors and 13% off for the holes of nine, which were mostly too light."}, "notes": ["The distance to the next band is the least at one k-point, among the states within 0.1 eV of the edge.", "Spin–orbit coupling on its heavy atoms can change the masses markedly.", "Spin–orbit coupling splits a degenerate valence top, and in our tests on nine cubic crystals made the holes' density-of-states mass 1.8 times lighter.", "The calculated cell is nearly 8 copies of a smaller one. That folds the bands, so the next band can be the same one, brought from another wavevector.", "The remaining notes are on the crystal's structure and ground state.", "r²SCAN puts Cu's and Ag's filled d levels too high, so such a compound's gap is typically 0.6 to 1.1 eV too narrow, and can close."], "structure": {"cell": {"a": 10.996}, "sites": [["Cu", "24f", 0.2539, 0, 0], ["Zr", "4a", 0, 0, 0], ["W", "4b", 0.5, 0.5, 0.5], ["S", "16e", 0.1258, 0.1258, 0.1258], ["S", "16e", 0.6185, 0.6185, 0.6185]], "relaxed_in": "r²SCAN", "starting_structure": "a calculated one, made by putting other elements into a structure from the Materials Project or the Crystallography Open Database and relaxing it with the learned potential PET-OMat"}, "values": {"electron_mass_mₑ": 2.6, "electron_density_of_states_mass_mₑ": 4.9, "effective_density_of_conduction_states_at_300_K_per_cm3": 2.7e+20, "distance_to_the_next_conduction_band_eV": 0.22, "hole_mass_mₑ": 0.98, "hole_density_of_states_mass_mₑ": 2.2, "effective_density_of_valence_states_at_300_K_per_cm3": 8.2e+19, "distance_to_the_next_valence_band_eV": 0.0}, "ground_state": {"method": "r²SCAN", "program": "dft", "energy_above_hull_meV_per_atom": 32, "magnetic_order": "none"}, "notes_on_the_results": {"notes": ["Three bands meet at the valence top."]}, "run_times": {"this_property": ["r²SCAN single point with band energies (16 atoms, 3×3×3 k-mesh, bands at 16 k-points): 15 s on 4 vCPUs (AMD EPYC).", "r²SCAN single point with band energies, 4 runs (16 atoms, 3×3×3 k-mesh): from 20 s (bands at 75 k-points) to 48 s (bands at 320 k-points) on 16 vCPUs (AMD EPYC), summing to 2.3 min.", "BoltzTraP2, band interpolation and Boltzmann transport (16 atoms, 9 bands, 147 irreducible k-points): 5 s on 4 vCPUs (Intel Xeon).", "Together these used 38 vCPU-minutes."]}}